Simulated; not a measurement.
{"formula": "Ni2ZnSi2", "space_group": "P-3m1", "property": "orbital make-up of the electronic states", "method": {"name": "r²SCAN, with Löwdin's projections of the states", "program": "our DFT code", "known_error": "In our tests on 61 crystals, our DFT code and VASP agreed within 0.05 eV on a centre and 1 point on a share nine times in ten, but another choice of orbitals often changes a share by 10 to 60% of itself, and typically moves a centre by 0.1 eV, or by 0.3 for an early metal's d and 0.7 for a metal's p."}, "notes": ["Our DFT code projects the states on free atoms' orbitals, made orthogonal by Löwdin's method, and our own script averages over energy, so counts and shares are approximate.", "A shell's centre is the mean energy of the middle 80% of its filled states, over all its element's atoms, and its marks are the means around their 10% and 90% points. Its count includes its share of the bonds, so a formally empty shell has one too.", "In our tests against measurement (in arXiv:1505.05245 and arXiv:2007.11150), r²SCAN put the d states of Zn and Cd 1.6 to 3.2 eV too high.", "Energies are from the Fermi level, and states are counted down to −12 eV, or −17 for Zn 3d and Si 3p. A shell may have gaps between its marks, so its centre is a mean and needn't be a level. Weight in a distant band can pull a mark far out, and the centre too.", "Densities of states are of both spins, and are converged to about 5%, except beside narrow peaks and in dips. Those at the Fermi level are averaged over about 0.1 eV, so beside a steep edge they take in its tail.", "The rest of the states lies in shells that aren't named, such as most elements' outer s, or in no orbital, as between the atoms. Most metals' empty p shells aren't projected on, so their neighbours' counts and shares take in part of that weight."], "structure": {"cell": {"a": 3.966, "c": 4.574}, "sites": [["Ni", "2d", "1/3", "2/3", 0.1652], ["Zn", "1a", 0, 0, 0], ["Si", "2d", "1/3", "2/3", 0.6542]], "relaxed_in": "r²SCAN", "starting_structure": "a calculated one from the Alexandria database"}, "values": {"filled_shells": {"Ni 3d": {"electrons_per_atom": 9.0, "centre_eV": -2.98, "lower_mark_eV": -5.0, "upper_mark_eV": -1.6}, "Zn 3d": {"electrons_per_atom": 10.0, "centre_eV": -8.07, "lower_mark_eV": -8.5, "upper_mark_eV": -7.1}, "Si 3p": {"electrons_per_atom": 3.1, "centre_eV": -4.98, "lower_mark_eV": -9.2, "upper_mark_eV": -1.4}}, "states_at_the_fermi_level_per_eV_per_atom": 0.22, "mean_states_per_eV_per_atom_in_ranges_from_the_fermi_level": {"−1.5 to 0 eV": 0.31, "−0.3 to 0 eV": 0.24, "0 to 0.3 eV": 0.21, "0 to 1.5 eV": 0.27}, "shares_at_the_fermi_level_percent": {"Ni 3d": 45, "Si 3p": 37, "Zn 3d": 1, "the rest": 17}, "states_at_the_fermi_level_per_eV_per_atom_of_its_element": {"Ni 3d": 0.25, "Zn 3d": 0.009, "Si 3p": 0.21}}, "ground_state": {"method": "r²SCAN", "program": "our DFT code", "energy_above_hull_meV_per_atom": 17, "magnetic_order": "none"}, "notes_on_the_results": {"notes": ["Within 1.5 eV of the Fermi level the density of states, per eV and atom and averaged over about 0.1 eV, is highest (0.62) at the lower end of that range. Within 1.5 eV of the Fermi level it is lowest (0.19) at +0.45 eV."]}, "run_times": {"this_property": ["Our DFT code, r²SCAN single point with density of states (5 atoms, 800 k-points, 5,054-point k-mesh for the density of states): 29 s on 4 vCPUs (AMD EPYC)."]}}